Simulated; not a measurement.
{"formula": "V2Mn12P7", "space_group": "P-6", "property": "magnetic moments under pressure", "method": {"name": "r²SCAN, from cells of slightly less and more volume with the shape and atoms relaxed, at 0 K", "program": "dft", "known_error": "In our tests of r²SCAN on three strongly magnetic metals, the net moment's fall with pressure was within 12% of the measured one in two of them, but three times too small in YFe₂, and in 29 crystals whose d ln m/d ln V was 1 or more, another meta-GGA found no magnetic order in half, and typically differed by a factor of two in the rest."}, "notes": ["r²SCAN can give V, Cr or Mn moments that are too large, or that the real metal lacks, and may then make it far too soft. In one test, on ten metals in which a third or more of the atoms were of those elements and had at least 1 μB, three bulk moduli were 24 to 43% below the measured ones, and the rest within 18%.", "The remaining notes are on the crystal's structure and ground state.", "r²SCAN can give a metal moments that are too large, or that the real one lacks, and can choose the wrong order.", "r²SCAN's large moments on Mn made several metals' volumes over 5% too large in our tests."], "structure": {"cell": {"a": 9.23, "c": 3.568}, "sites": [["V", "1a", 0, 0, 0], ["V", "1d", "1/3", "2/3", 0.5], ["Mn", "3j", 0.0968, 0.382, 0], ["Mn", "3j", 0.382, 0.2215, 0], ["Mn", "3k", 0.0597, 0.7683, 0.5], ["Mn", "3k", 0.5377, 0.1094, 0.5], ["P", "1e", "2/3", "1/3", 0], ["P", "3j", 0.0971, 0.6238, 0], ["P", "3k", 0.2407, 0.046, 0.5]], "relaxed_in": "r²SCAN", "starting_structure": "a guess, made by putting other elements into a known structure and scaling its cell"}, "values": {"log_moment_slope_with_log_volume": 1.34, "hydrostatic_bulk_modulus_GPa": 130}, "ground_state": {"method": "r²SCAN", "program": "dft", "energy_above_hull_meV_per_atom": 77, "magnetic_order": "ferrimagnetic"}, "notes_on_the_results": {"notes": ["With 2% less and more volume (steps of 0.02 in ln V), and the shape and atoms relaxed, in the same magnetic order, the pressure changes by +2.74 and −2.47 GPa, which is a bulk modulus of 130 GPa. Each 1% of volume changes a by 0.32% and c by 0.36%.", "The integral of the spin density's size, which is 1.83 μB per atom, changes by −2.70% when squeezed and by +2.65% when stretched, so d ln m/d ln V is 1.34. The net moment changes by −0.082 and +0.101 μB per formula unit."]}, "run_times": {"this_property": ["r²SCAN relaxation in a fixed cell, 5 runs (21 atoms, 504 k-points, spin-polarised): from 71 s (2 steps) to 2.2 min (4 steps) on 16 vCPUs (Intel Xeon), summing to 7.3 min."]}}